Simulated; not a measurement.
{"formula": "Y2ScN3", "space_group": "P-3m1", "property": "point defect", "of": {"defect": "N vacancy", "site": ["N", "2d", "1/3", "2/3", 0.8458]}, "method": {"name": "DD-RSH-CAM supercell at one k-point, with the atoms held where r²SCAN left them after a search in PBEsol, and corrected for its size", "program": "VASP 6.6.1, with our DFT code for the band gap and the permittivities, our DFT code for the step to the valence-band top, and pydefect 0.10.1 for the correction", "known_error": "Seven anion vacancies' levels were 0.2 eV from measured ones on average. Any check of this hybrid's levels against measurement, here or in the notes, used r²SCAN's step from the supercell's highest filled level to the valence-band top. None was repeated with the hybrid's own step, which is used here. That step is calculated in our DFT code, and is taken to be the same in VASP."}, "caution": "Some of these results are doubtful; see the notes after them.", "structure": {"cell": {"a": 3.373, "c": 8.256}, "sites": [["Y", "2d", "1/3", "2/3", 0.3266], ["Sc", "1a", 0, 0, 0], ["N", "1b", 0, 0, 0.5], ["N", "2d", "1/3", "2/3", 0.8458]], "relaxed_in": "r²SCAN", "starting_structure": "a calculated one from the Open Quantum Materials Database"}, "values": {"host_band_gap_eV": 0.99, "stable_charges": null, "transition_levels": [{"charges": "+3/+2", "above_valence_band_eV": 0.25, "below_conduction_band_eV": 0.74}, {"charges": "+2/+1", "above_valence_band_eV": null, "below_conduction_band_eV": null}, {"charges": "+1/0", "above_valence_band_eV": null, "below_conduction_band_eV": null}]}, "ground_state": {"method": "r²SCAN", "program": "our DFT code", "energy_above_hull_meV_per_atom": 51, "magnetic_order": "none"}, "notes_on_the_results": {"notes": ["Charges from +3 to +1 were calculated, in a supercell of 54 atoms whose images lie 10.1 Å apart. There, at one mean-value k-point, away from Γ, VASP relaxed six defect structures with PBEsol, and then, with r²SCAN, the best at each charge that the defect held. A relaxation stops, often at its first step in the second functional, once it is predicted to gain under 4 meV more in the first or 8 meV in the second, and that gain is counted. One that runs out of steps may have up to 50 meV left. The size correction (after Kumagai and Oba) uses a static permittivity of 67 to 70 by axis. Of two sites it is on the one that is lowest at a charge of +3, by 0.28 eV in PBEsol. Its other charges were started only there, and on another site its levels may differ.", "VASP then ran DD-RSH-CAM on three of the defect's structures and on the perfect cell, with the atoms held. Those are the states that were stable in r²SCAN or might become so, and the hybrid hasn't tested any other charge. The valence-band top is the perfect cell's highest level, moved by DD-RSH-CAM's own step from its k-point to the true top, and the gap of 1.0 eV is DD-RSH-CAM's by our DFT code. The step from the perfect cell's highest filled level to the valence-band top is 0.43 eV, by two DD-RSH-CAM runs in our DFT code on r²SCAN's structures: the perfect supercell at its one k-point, and the crystal's own cell on a k-mesh. Having only one k-point shifts that level, usually downwards through the exact exchange, and counting the step from it cancels that error. DD-RSH-CAM's share of exact exchange falls from 100% at short range to 10% at long range, which is the inverse of the crystal's electronic permittivity, and is half way between at 0.3 Å.", "As the Fermi level rises through the gap, the defect's charge seems to go from +3 to +2, then +1, then 0. (+3/+2) lies 0.25 eV above the valence-band top and 0.74 eV below the conduction-band bottom. (+2/+1) isn't settled: at a charge of +1, a further electron may well be held like the one before it, but this method can't show by how much. (+1/0) isn't settled: at a charge of +1, a further electron may well be held like the one before it, but this method can't show by how much. It isn't known whether the defect can turn negative.", "Counting from the valence-band top, the study from r²SCAN's energies, in HSE06's gap of 1.0 eV, has (+3/+2) at 0.28 eV; (+2/+1) not settled; (+1/0) not settled. That puts (+3/+2) 0.71 eV below HSE06's conduction-band bottom. Not all of that study's levels are settled.", "At a charge of +3, its 3 nearest Sc (at first 2.33 Å away) move about 0.25 Å outwards, and its 3 nearest Y (at first 2.41 Å away) move about 0.15 Å outwards. At a charge of +2, with one unpaired electron and 76% of the atoms' spin on three Y and three Sc, its 3 nearest Sc (at first 2.33 Å away) move about 0.15 Å outwards, and its 3 nearest Y (at first 2.41 Å away) move about 0.1 Å outwards.", "That near the valence-band top, and at so high a charge, (+3/+2) may not lie in the gap at all, given the error of the correction for the cell's size.", "These further numbers aren't settled. By DD-RSH-CAM's own states, at +3, +2 and +1, (+2/+1) lies 0.13 eV inside the conduction band.", "The remaining notes are on the crystal's structure and ground state.", "In r²SCAN, a gap as narrow as this crystal's is often half the real one, or less."]}, "run_times": {"this_property": ["Our DFT code, r²SCAN DFPT permittivity and Born charges with their ground state (6 atoms, 243 k-points, 1,125-point k-mesh for the density and further k-points of its own for the field's response): 1.8 min on 4 vCPUs (AMD EPYC).", "Our DFT code, RPA@r²SCAN dielectric matrix at one q-point with its ground state (6 atoms, 9 k-points, 730 empty bands, 150 eV screening cutoff): 7 s on 4 vCPUs (AMD EPYC).", "Our DFT code, DD-RSH-CAM single point (6 atoms, 243 k-points): 25 s on 16 vCPUs (AMD EPYC).", "Our DFT code, DD-RSH-CAM's screened stand-in single point with band energies (6 atoms, 243 k-points, bands at 1 k-point): 35 s on 16 vCPUs (AMD EPYC).", "Our DFT code, r²SCAN single point (6 atoms, 144 k-points): 4 s on 4 vCPUs (Intel Xeon 6975P-C).", "Our DFT code, HSE06 single point with band energies (6 atoms, 243 k-points, bands at 1 k-point): 21 s on 16 vCPUs (AMD EPYC).", "Our DFT code, r²SCAN single point with band energies (6 atoms, 243 k-points, bands at 4 k-points): 7 s on 4 vCPUs (Intel Xeon Platinum 8488C).", "Our DFT code, r²SCAN DFPT Γ-point phonons, permittivity and Born charges with their ground state (6 atoms, 243 k-points, 1,125-point k-mesh for the density and further k-points of its own for the field's response): 87 s on 4 vCPUs (AMD EPYC 9R45).", "pydefect, finite-size charge corrections, 12 runs: 1 to 3 s each on 4 vCPUs, summing to 23 s.", "Our DFT code, DD-RSH-CAM single point of the perfect supercell for the step to the valence-band top (54 atoms, 1 k-point): 42 s on 16 vCPUs (Intel Xeon).", "Our DFT code, DD-RSH-CAM single point with band edges for the step to the valence-band top (6 atoms, 243 k-points): 36 s on 16 vCPUs (Intel Xeon).", "Its runs, timed or not, include those on the perfect crystal, and the semilocal search for the defect's structures."]}}